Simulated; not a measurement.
{"formula": "BiCr2SbO8", "space_group": "Cmmm", "property": "magnetocrystalline anisotropy and orbital moments", "method": {"name": "r²SCAN with spin–orbit coupling, in the projected form, by second variation", "program": "dft", "known_error": "On insulators with first-row d³ or high-spin d⁵ ions in our tests, it missed the measured anisotropy by up to 0.35 meV per magnetic atom. On eight of those in the DFT code, second variation missed by up to 0.13 meV, which was half of that crystal's measured value, and gave the wrong sign for one with a tiny anisotropy. r²SCAN has no unique form for spins that can tilt. On 60 random magnets with small cells, in the DFT code but with older PAW data and coarser k-meshes, the spin–orbit part in its multicollinear form, which we trust less, differed from the projected form's by a median of 21%, and had the other sign for 6. In the projected form, second variation came within 10% of self-consistent runs for 56 of the 58 of those that had both."}, "notes": ["These values belong to the calculated collinear order, which may well not be the real one, and another order would have others.", "In the calculated order, spins are opposed in all of the Cr–Cr pairs at 3.07 Å and in none at 3.26 Å. The real crystal's pattern can be another.", "Spin–orbit coupling is added to the collinear state by second variation. In r²SCAN the spin moments within atomic spheres are Cr ±2.38 μB. This calculation leaves out the U, so its moments and gap differ from the ground state's. Without spin–orbit coupling, and on a rough k-mesh, the gap is about 0.5 eV.", "With so heavy an element, second variation can be a third off a self-consistent result.", "The anisotropy is for 0 K, and includes the dipolar energy. We haven't tested the orbital moments against measurements.", "The remaining notes are on the crystal's structure and ground state.", "In our tests on oxides, the gap in r²SCAN with a U missed measured ones by 0.5 eV on average, and was about as often too wide as too narrow.", "r²SCAN+U can choose the wrong magnetic order, or give one to a crystal that really has none."], "values": {"anisotropy_constant_MJ_per_m3": 0.038, "anisotropy_energy_meV_per_magnetic_atom": 0.016, "easy_axis": "c", "hard_axis": "[1 −0.44 0]", "direction_is_clear_of_the_known_error": false, "orbital_moments_μB": {"spins along c": {"Cr": -0.032}, "spins along [0.46 1 0]": {"Cr": -0.028}}}, "structure": {"cell": {"a": 6.468, "b": 6.606, "c": 6.329}, "sites": [["Bi", "2a", 0, 0, 0], ["Cr", "4l", 0, 0.5, 0.2571], ["Sb", "2d", 0, 0, 0.5], ["O", "4g", 0.3175, 0, 0], ["O", "4h", 0.305, 0, 0.5], ["O", "8n", 0, 0.1995, 0.2634]], "relaxed_in": "r²SCAN+U (U = 1 eV on Cr)", "starting_structure": "a calculated one from the Alexandria database"}, "ground_state": {"method": "r²SCAN+U", "program": "dft", "energy_above_hull_meV_per_atom": 77, "magnetic_order": "antiferromagnetic"}, "notes_on_the_results": {"notes": ["The easiest direction comes out as c. Spins along [0.46 1 0] cost 0.0161 meV per magnetic atom more, and along [1 −0.44 0], the hardest, 0.0589. The barrier between the first two is K = 0.0382 MJ/m³, to within about 0.0007 from the k-points and their smearing. K is less than semilocal functionals usually miss by in an insulator, so which direction is easier isn't settled. The order has less symmetry than the crystal, and this is for the domain whose spins are reversed by the shortest step along [1 −1 0] and kept by that along [110].", "In meV per magnetic atom, the energy along [0.46 1 0] less that along c is made of +0.0277 from spin–orbit coupling in second variation and −0.0116 from the dipolar fields between the atoms (without a sample's shape). Half the change in each element's spin–orbit energy is Bi +0.0106, Cr +0.0171, Sb +0.0013, O −0.0004. That splits what two elements cause together equally between them, and would add up to the first part if second order were exact.", "Orbital moments are means over a site's atoms, projected on orthogonalised (Löwdin) atomic orbitals, in second variation, and positive where parallel to the atom's spin.", "The dipolar part is summed over the spin density of the run without spin–orbit coupling. It leaves out each atom's field on itself, taking an atom to be all the points that lie nearest to it. With touching spheres as the atoms, it would be −0.0158 meV per magnetic atom, in place of −0.0116.", "In its projected form, r²SCAN sees the spin density only along the direction that is being tested, so a tilt of the spins away from that direction has no exchange field.", "The finest k-mesh has 432 points, with a smearing of 0.05 eV. The directions are compared by their free energies at that smearing. The PAW data and the cutoff, of 594 eV, are the defaults of the DFT code."]}, "run_times": {"this_property": ["r²SCAN single point (24 atoms, 54 k-points, spin-polarised): 68 s on 4 vCPUs (Intel Xeon).", "NumPy and SciPy, dipolar sum over the spin density: 24 s on 4 vCPUs (Intel Xeon).", "r²SCAN single point with force-theorem magnetic anisotropy, continued from the converged state (24 atoms, 54 k-points, 432-point k-mesh for the non-self-consistent bands, spin-polarised): 13 min on 4 vCPUs (Intel Xeon).", "Together these used 58 vCPU-minutes."]}}